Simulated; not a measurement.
{"subject": "Diffusion of one Ta adatom at a close-packed step of Pd(100)", "series": ["Adatoms at a close-packed step of Pd(100), in which the adatom changes", "Ta adatoms at a close-packed step of metals' fcc (100) faces, in which the substrate's metal changes"], "substrate": "The cell has Pd₈₀ and one adatom, in 10.96 × 12.56 Å at 84°, and is 23.5 Å high. It was cut from the fcc crystal (a = 3.875 Å in PBEsol), with close-packed rows along x, and its lowest 40 atoms are held. The slab is the vicinal (9 1 1) face, whose straight steps have no kinks and lie only four or five rows apart. The clean slab was relaxed in each semilocal method, also from one random shake, which found nothing lower by over 0.02 eV. No other reconstruction was tried, whatever the real face does.", "method": {"PBEsol": "Plane-wave PAW in the DFT code, with a cutoff of 420 eV (the middle of a smooth one), 3 × 3 k-points centred on Γ, Gaussian smearing of 0.15 eV extrapolated to zero, and a dipole correction. Sites and saddles were run without spin, unless a test of each found a lower magnetic state. Each site and saddle is converged to 0.03 eV/Å on DFT's own forces, and each saddle's DFT curvature along its path is negative or nearly zero, unless a doubt says otherwise. Forces had an SCF tolerance of 1e-6 eV an atom, which is looser than the default. Each energy had the default, and the program's search for lower electronic states. In a magnetic slab that search keeps the order of the slab's moments.", "r²SCAN+rVV10": "Converged in the same way at its own lattice constant (+0.4%), with a cutoff of 450 eV. PBEsol's points didn't give its barriers, so it had a search of its own, from those paths.", "RPBE": "Converged in the same way at its own lattice constant (+2.7%), with a cutoff of 420 eV. PBEsol's points didn't give its barriers, so it had a search of its own, from those paths.", "search": "The learned potential PET-MAD-S v1.6.0 and then PET-OMAD-S v1.0.0, corrected to this case's 36 PBEsol points, proposed the structures. From 20 unlike places it found 4 sites and traced 6 paths between sites, and 1 exchange with one surface atom, of which DFT followed the lowest if it came within about 0.6 eV of the hops. Every energy here is DFT's, but which sites a saddle joins, and the stability of each point in other directions, rest on that corrected potential.", "left_out": "The energies have no zero-point or thermal part, and no spin–orbit coupling. The cell is neutral, and the surface has no defects but those named."}, "known_errors": ["Against 5 measured barriers along steps, r²SCAN+rVV10's median error is 35% (0.27 eV), and against 10 measured Ehrlich–Schwoebel barriers it is 0.15 eV (120% of their mean size), with 0.68 eV the worst. PBEsol's are 39% and 136%, and RPBE's 30% and 98%. Always guessing the median measured value would err by 18% and 0.05 eV (44%), so both miss our marks. It was noticed afterwards that one measured descent probably counts from a trap at the step's brink. Counted so, r²SCAN+rVV10's median error falls to 0.10 eV (85%), which still misses. Real steps have kinks, at which descent can be easier. On flat faces, mostly of metals, r²SCAN+rVV10's barriers have a median error of 26% against 87 measurements, which misses our mark of 20%.", "Against 26 measured adsorption energies of metal atoms, nearly all on metals, r²SCAN+rVV10's median error is 26% (0.53 eV; always guessing the measured median gives 15%), and it binds too strongly in 21. That misses our mark of 10%.", "A harder search from other starts, begun on another potential, was made for 7 random cases of this sort (1 slower one had not ended, and may do worse). It changed none of 27 barriers by over 0.03 eV, and 1 more had a value in only one of the searches. Rearranged structures are only met by chance, and it met one over 0.1 eV below the usual search's lowest in none of those cases.", "In 4 random cases at steps, one more layer with a finer k-mesh and more vacuum changed barriers by a mean of 0.02 eV (4% of their mean size) and at most 0.05 eV, and adsorption energies by a mean of 0.01 eV (1% or less of their mean size) and at most 0.01 eV. It changed one case's Ehrlich–Schwoebel barriers by more, from +0.09 to -0.06 eV by a hop, and from -0.07 to -0.16 by exchange. Wider terraces weren't tried. "], "meanings": "An adsorption energy is from the clean slab and the free atom, and is negative where the atom binds. The terrace's hop runs along the step, between the first and second rows behind the edge's own. A barrier for descending counts from the lowest site at the brink, or from the terrace's if the brink has none. An Ehrlich–Schwoebel barrier is the descent's saddle less that of the terrace's hop. In an exchange the adatom takes the place of an atom of the edge, and pushes it out to the step's foot. Exchange on the terrace and along the foot isn't covered, though on some (100) faces it is the terrace's easier move. Here the descents count from the brink in PBEsol, but from the terrace in r²SCAN+rVV10 and RPBE, so those barriers aren't like for like.", "doubts": ["Some of these results are doubtful; see the notes after them."], "energies_eV": {"barrier for hopping along the step's foot": {"PBEsol": 1.015, "r²SCAN+rVV10": 1.035, "RPBE": 0.963}, "barrier for descending by a hop": {"PBEsol": 2.765, "r²SCAN+rVV10": 2.94}, "barrier for descending by exchange": {"PBEsol": 0.005, "RPBE": 0.051}, "energy at the step's foot, from the terrace": {"PBEsol": -0.653, "r²SCAN+rVV10": -0.617, "RPBE": -0.505}, "adsorption energy at the step's foot": {"PBEsol": -9.864, "r²SCAN+rVV10": -9.086, "RPBE": -8.185}, "adsorption energy in the rearranged structure": {"PBEsol": -11.131}}, "not_found": ["The barrier for hopping on the terrace isn't given in PBEsol, as PBEsol's lowest route runs below the site from which it starts, by 0.22 eV on the corrected potential, so the atom may be trapped on the way. That route's top lies 0.16 eV above the site.", "The barrier for hopping on the terrace isn't given in r²SCAN+rVV10, as r²SCAN+rVV10's lowest route runs below the site from which it starts, by 0.37 eV on the corrected potential, so the atom may be trapped on the way. That route's top lies 0.10 eV above the site.", "The barrier for hopping on the terrace isn't given in RPBE, as RPBE's lowest route runs below the site from which it starts, by 0.49 eV on the corrected potential, so the atom may be trapped on the way. That route's top lies 0.06 eV above the site.", "Nor is any Ehrlich–Schwoebel barrier given in PBEsol, r²SCAN+rVV10 and RPBE, as those count from the terrace's saddle.", "RPBE has no barrier for descending by a hop, as it didn't converge on a saddle at the top of the path.", "The barrier for descending by exchange isn't given in r²SCAN+rVV10, as r²SCAN+rVV10's lowest route misses PBEsol's saddle, though it converged that at 0.06 eV. That route's top lies 2.03 eV above the site."], "agreement_between_methods": ["The barrier for hopping along the step's foot spans 0.072 eV among these 3 methods, or 7% of their mean size.", "The adsorption energy at the step's foot spans 1.679 eV among these 3 methods, or 19% of their mean size.", "They agree on the sign of each energy that more than one of them gives."], "sites_and_saddles_in_PBEsol": {"terrace site": {"nearest_neighbours_A": "3 Pd at 2.36, 1 Pd at 2.37, 1 Pd at 2.63", "distance_beyond_the_edge's_row_A": -4.03, "height_over_the_edge's_row_A": 1.05, "most_displaced_atom_of_the_slab": "Pd, by 0.32 Å", "adatom's_Bader_charge_e": 1.28, "adatom's_Hirshfeld_moment_muB": 0.0, "change_in_the_work_function_eV": -0.33, "atoms_around_the_adatom_A": "Ta 0.00 0.00 0.00; Pd -1.54 1.69 -0.60; Pd 1.56 1.67 -0.60; Pd -1.55 -1.44 -1.05; Pd 1.56 -1.43 -1.05; Pd 0.01 0.38 -2.61; Pd -2.71 0.42 -2.80; Pd 2.72 0.42 -2.81; Pd 0.01 -2.28 -3.22; Pd 0.01 3.13 -2.42"}, "saddle on the terrace, whose barrier isn't given": {"energy_over_the_terrace_site_eV": 0.157, "nearest_neighbours_A": "1 Pd at 2.33, 1 Pd at 2.34, 1 Pd at 2.40, 1 Pd at 2.44, 1 Pd at 2.47", "distance_beyond_the_edge's_row_A": -3.91, "height_over_the_edge's_row_A": 0.7, "most_displaced_atom_of_the_slab": "Pd, by 0.81 Å", "adatom's_Bader_charge_e": 1.35, "adatom's_Hirshfeld_moment_muB": 0.0, "change_in_the_work_function_eV": -0.14, "adatom's_rough_share_of_the_motion_along_the_path": 0.43, "atoms_around_the_adatom_A": "Ta 0.00 0.00 0.00; Pd 1.39 1.87 0.01; Pd 1.32 -1.83 -0.64; Pd -1.88 1.46 -0.29; Pd -1.80 -1.48 -0.71; Pd -0.36 0.25 -2.43; Pd 2.30 0.24 -2.35; Pd -0.31 2.95 -2.01; Pd -0.33 -2.44 -2.86; Pd -3.08 0.26 -2.50; Pd 3.88 1.28 -0.42"}, "site at the brink": {"energy_over_the_terrace_site_eV": 0.066, "nearest_neighbours_A": "3 Pd at 2.36, 1 Pd at 2.37, 1 Pd at 2.54", "distance_beyond_the_edge's_row_A": -1.26, "height_over_the_edge's_row_A": 0.93, "most_displaced_atom_of_the_slab": "Pd, by 0.44 Å", "adatom's_Bader_charge_e": 1.29, "adatom's_Hirshfeld_moment_muB": 0.0, "change_in_the_work_function_eV": -0.32, "atoms_around_the_adatom_A": "Ta 0.00 0.00 0.00; Pd 1.51 1.74 -0.50; Pd 1.54 -1.52 -0.95; Pd -1.54 1.72 -0.50; Pd -1.56 -1.50 -0.95; Pd -0.01 0.36 -2.52; Pd 2.68 0.39 -2.68; Pd -2.71 0.39 -2.69; Pd -0.01 3.16 -2.25; Pd -0.01 -2.33 -3.11"}, "saddle of the descent by a hop": {"energy_over_the_terrace_site_eV": 2.831, "nearest_neighbours_A": "2 Pd at 2.23", "distance_beyond_the_edge's_row_A": 0.44, "height_over_the_edge's_row_A": 1.47, "most_displaced_atom_of_the_slab": "Pd, by 0.27 Å", "adatom's_Bader_charge_e": 0.97, "adatom's_Hirshfeld_moment_muB": 0.0, "change_in_the_work_function_eV": -0.67, "adatom's_rough_share_of_the_motion_along_the_path": 0.8, "atoms_around_the_adatom_A": "Ta 0.00 0.00 0.00; Pd -1.64 -0.22 -1.50; Pd 1.64 -0.22 -1.49; Pd 0.00 1.56 -2.79; Pd 0.00 -1.17 -3.47; Pd -1.37 -2.88 -1.82; Pd 1.37 -2.88 -1.82"}, "saddle of the descent by exchange": {"energy_over_the_terrace_site_eV": 0.071, "nearest_neighbours_A": "2 Pd at 2.34, 1 Pd at 2.38, 1 Pd at 2.41, 1 Pd at 2.52", "distance_beyond_the_edge's_row_A": -1.22, "height_over_the_edge's_row_A": 0.85, "most_displaced_atom_of_the_slab": "Pd, by 0.65 Å", "adatom's_Bader_charge_e": 1.31, "adatom's_Hirshfeld_moment_muB": 0.0, "change_in_the_work_function_eV": -0.28, "adatom's_rough_share_of_the_motion_along_the_path": 0.34, "atoms_around_the_adatom_A": "Ta 0.00 0.00 0.00; Pd -1.40 -1.66 -0.87; Pd -1.33 1.89 -0.34; Pd 1.74 1.56 -0.46; Pd 1.70 -1.46 -0.88; Pd 0.19 0.32 -2.49; Pd -2.46 0.34 -2.57; Pd 0.22 3.08 -2.18; Pd 0.19 -2.38 -3.04; Pd 2.93 0.34 -2.65"}, "site at the step's foot": {"energy_over_the_terrace_site_eV": -0.653, "nearest_neighbours_A": "2 Pd at 2.40, 1 Pd at 2.46, 1 Pd at 2.47, 1 Pd at 2.55", "distance_beyond_the_edge's_row_A": 2.7, "height_over_the_edge's_row_A": -0.34, "most_displaced_atom_of_the_slab": "Pd, by 0.22 Å", "adatom's_Bader_charge_e": 1.35, "adatom's_Hirshfeld_moment_muB": 0.0, "change_in_the_work_function_eV": -0.28, "atoms_around_the_adatom_A": "Ta 0.00 0.00 0.00; Pd 1.47 -0.98 -1.62; Pd -1.47 -0.98 -1.62; Pd -1.40 1.72 -1.07; Pd 1.40 1.72 -1.07; Pd 0.00 -2.55 0.06; Pd 0.00 0.65 -3.31; Pd -2.77 -2.74 -0.02; Pd 2.77 -2.75 -0.02"}, "saddle along the step's foot": {"energy_over_the_terrace_site_eV": 0.362, "nearest_neighbours_A": "1 Pd at 2.28, 2 Pd at 2.47, 1 Pd at 2.49", "distance_beyond_the_edge's_row_A": 2.19, "height_over_the_edge's_row_A": 0.01, "most_displaced_atom_of_the_slab": "Pd, by 0.39 Å", "adatom's_Bader_charge_e": 1.29, "adatom's_Hirshfeld_moment_muB": 0.0, "change_in_the_work_function_eV": -0.28, "adatom's_rough_share_of_the_motion_along_the_path": 0.65, "atoms_around_the_adatom_A": "Ta 0.00 0.00 0.00; Pd -0.01 -0.51 -2.22; Pd 1.38 -2.03 -0.19; Pd -1.39 -2.03 -0.20; Pd -0.01 2.13 -1.28; Pd 2.71 -0.33 -1.78; Pd -2.72 -0.34 -1.78; Pd 2.73 2.31 -1.45; Pd -2.74 2.31 -1.45; Pd -0.01 -3.19 -2.35; Pd 1.39 1.23 -3.62; Pd -1.41 1.23 -3.62"}, "rearranged structure": {"energy_over_the_terrace_site_eV": -1.921, "nearest_neighbours_A": "1 Pd at 2.52, 1 Pd at 2.60, 3 Pd at 2.63, 1 Pd at 2.65, 1 Pd at 2.67, 1 Pd at 2.68, 1 Pd at 2.71", "distance_beyond_the_edge's_row_A": 4.16, "height_over_the_edge's_row_A": -1.92, "most_displaced_atom_of_the_slab": "Pd, by 2.73 Å, with its neighbours 1 Pd at 2.61, 1 Ta at 2.68, 1 Pd at 2.68, 1 Pd at 2.69, 1 Pd at 2.70, 1 Pd at 2.71, 1 Pd at 2.73, 1 Pd at 2.74, 1 Pd at 2.80, 1 Pd at 2.81, 1 Pd at 2.84 Å", "adatom's_Bader_charge_e": 1.53, "adatom's_Hirshfeld_moment_muB": 0.0, "change_in_the_work_function_eV": -0.12, "atoms_around_the_adatom_A": "Ta 0.00 0.00 0.00; Pd -1.15 -1.50 1.67; Pd -1.33 -1.04 -1.97; Pd 2.62 0.03 0.19; Pd -1.33 1.64 -1.57; Pd 0.04 2.57 0.56; Pd 1.41 -1.03 -1.99; Pd 1.40 1.65 -1.58; Pd 0.12 -2.66 -0.30; Pd -2.70 0.09 0.17; Pd 0.04 0.60 -3.72; Pd -2.72 -2.62 -0.24; Pd 2.81 -2.63 -0.23; Pd -2.72 2.76 0.53; Pd 2.79 2.73 0.53"}}, "clean_surface": {"work_function_eV": {"PBEsol": 5.15, "r²SCAN+rVV10": 5.07, "RPBE": 4.82}, "largest_Hirshfeld_moment_of_an_atom_muB": {"PBEsol": 0.0, "r²SCAN+rVV10": 0.48, "RPBE": 0.33}}, "free_atom": {"moment_muB": {"PBEsol": 3.0, "r²SCAN+rVV10": 3.0, "RPBE": 3.0}}, "notes_on_the_results": {"doubts": ["The search met a structure in which the atom has gone beneath the surface, or displaced or reacted with its atoms, and which is 1.27 eV lower in PBEsol, 1.27 eV lower in r²SCAN+rVV10 and 1.90 eV lower in RPBE. So any barriers are those of a metastable adatom, and the barrier to that structure, which wasn't calculated, may be lower.", "In r²SCAN+rVV10 and RPBE a path between sites leads down into a rearranged structure, on the corrected potential. It wasn't counted as a hop, so the atom may well sink or react before it hops, and no rates are given.", "For the rearranged structure, the program warned in RPBE that it couldn't confirm the electronic state as the lowest.", "The clean slab is magnetic in r²SCAN+rVV10 (up to 0.48 μB on an atom) and RPBE (up to 0.33 μB on an atom), but not in PBEsol. That magnetism may be an error of the functional, which its values then carry."]}, "run_times": ["r²SCAN+rVV10 relaxation of a bulk metal in the DFT code (1 atoms): 9 s on 8 vCPUs (AMD EPYC).", "r²SCAN+rVV10 relaxation of a clean slab (80 atoms): 90 s on one H100.", "PBEsol relaxation of a bulk metal in the DFT code (1 atoms): 7 s on 8 vCPUs (AMD EPYC).", "PBEsol relaxation of a clean slab, 2 runs (80 atoms): 15 to 28 s each on one H100.", "search for sites and paths on the learned potential PET-MAD-S v1.6.0 (81 atoms): 796 s on 8 vCPUs (AMD EPYC).", "PBEsol single points that steer the search in the DFT code, 8 runs (81 atoms): 12 to 25 s each on one H100.", "search for sites and paths on the learned potential PET-OMAD-S v1.0.0, corrected to the DFT points so far, 7 runs (81 atoms): 202 to 1,021 s each on 8 vCPUs (AMD EPYC, Intel Xeon).", "PBEsol points that settle a minimum, and its search for lower states, in the DFT code, 4 runs (81 atoms): 31 to 38 s each on one H100.", "PBEsol points that settle a saddle, and its search for lower states, in the DFT code, 5 runs (81 atoms): 34 to 74 s each on one H100.", "PBEsol single point of a clean slab, with the search for lower states, in the DFT code (80 atoms): 31 s on one H100.", "PBEsol states of a free atom in the DFT code (1 atoms): 16 s on 8 vCPUs (AMD EPYC).", "PBEsol single points for the adatom's vibrations in the DFT code, 4 runs (81 atoms): 20 to 48 s each on one H100.", "r²SCAN+rVV10 single point of a clean slab, with the search for lower states, in the DFT code (80 atoms): 29 s on one H100.", "r²SCAN+rVV10 states of a free atom in the DFT code (1 atoms): 49 s on 8 vCPUs (AMD EPYC).", "r²SCAN+rVV10 points that settle a minimum, and its search for lower states, in the DFT code, 4 runs (81 atoms): 44 to 60 s each on one H100.", "r²SCAN+rVV10 points that settle a saddle, and its search for lower states, in the DFT code, 7 runs (81 atoms): 53 to 96 s each on one H100.", "r²SCAN+rVV10 single points that steer the search in the DFT code, 3 runs (81 atoms): 29 to 38 s each on one H100.", "RPBE relaxation of a bulk metal in the DFT code (1 atoms): 12 s on 8 vCPUs (AMD EPYC).", "RPBE relaxation of a clean slab, 2 runs (80 atoms): 16 to 27 s each on one H100.", "RPBE single point of a clean slab, with the search for lower states, in the DFT code (80 atoms): 23 s on one H100.", "RPBE states of a free atom in the DFT code (1 atoms): 17 s on 8 vCPUs (AMD EPYC).", "RPBE points that settle a minimum, and its search for lower states, in the DFT code, 4 runs (81 atoms): 57 to 97 s each on one H100.", "RPBE points that settle a saddle, and its search for lower states, in the DFT code, 7 runs (81 atoms): 52 to 104 s each on one H100.", "search for sites and paths on the learned potential PET-OMat-S v1.0.0, corrected to the DFT points so far, 4 runs (81 atoms): 262 to 1,094 s each on 8 vCPUs (Intel Xeon).", "RPBE single points that steer the search in the DFT code, 2 runs (81 atoms): 26 to 34 s each on one H100."]}